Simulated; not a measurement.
{"formula": "Mg4IrPd2", "space_group": "R-3m", "property": "Bader charges", "method": {"name": "r²SCAN, with Bader's analysis of the density", "program": "our DFT code", "known_error": "In our tests on over 100 crystals, our DFT code's and VASP's mean charges of an element differed by 0.01 e in the median, and by about 0.3 e at most, in perchlorates, where our DFT code's match a calculation with all the electrons."}, "notes": ["Sites are numbered by element in the order of the structure's list, and are given only where an element's atoms differ by 0.05 e or more.", "A Bader charge is not an oxidation state: in a salt it's usually smaller, and in an alloy it also counts how the atoms share the space.", "Our own script averages the atoms' charges, and gives any maximum of the density on a bond between two like atoms of a non-metal or metalloid to those atoms.", "Electrons between the atoms, as in an electride, count as an atom's unless the density has a maximum there.", "The values leave out spin–orbit coupling."], "values": {"mean_charges_e": {"Mg": 1.54, "Ir": -2.15, "Pd": -2.01}, "charges_of_unlike_sites_e": {"Mg1": 1.5, "Mg2": 1.58}, "mean_basin_volumes_Å3": {"Mg": 6.4, "Ir": 29.1, "Pd": 33.4}}, "structure": {"cell": {"a": 4.462, "c": 21.124}, "sites": [["Mg", "6c", 0, 0, 0.1262], ["Mg", "6c", 0, 0, 0.3783], ["Ir", "3a", 0, 0, 0], ["Pd", "6c", 0, 0, 0.2533]], "relaxed_in": "r²SCAN", "starting_structure": "a calculated one from the Alexandria database"}, "ground_state": {"method": "r²SCAN", "program": "our DFT code", "energy_above_hull_meV_per_atom": 96, "magnetic_order": "none"}, "run_times": {"this_property": ["Our DFT code, r²SCAN single point with Bader charges (7 atoms, 864 k-points): 19 s on 4 vCPUs (AMD EPYC)."]}}